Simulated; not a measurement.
{"film": "amorphous InGaZnO₄ of low density (5.53 g/cm³)", "defect": "an added O₂ molecule", "series": "O₂ molecules in amorphous InGaZnO₄ of low density (5.53 g/cm³), from site to site", "method": "Plane-wave PAW DFT in our DFT code, at the one k-point (¼, ¼, ¼) and at the film's own fixed lattice. r²SCAN found the structures, with the middle of a smooth cutoff at 330 eV in the searches and then at 540 eV. HSE06, DD-PBE0 and HISS are single points at those structures, at 510 eV. DD-PBE0 has 1/ε∞ = 0.292 of exact exchange, by the film's calculated ε∞, and HISS is a double range-separated hybrid. An even number of electrons was relaxed without spin, and then tested for a lower magnetic state in r²SCAN, but not in the hybrids. \"HSE06, relaxed\" is no single point, but has each structure converged again in HSE06. At each charge DFT relaxed starting structures about the site. Where a first round of those gave a form of the wanted sort, with an even number of electrons, a learned potential proposed more. The lowest form of that sort was taken, which needn't be the lowest in the cell. Where hops were searched, it then settled, step by step, into any lower minimum that it reaches with its charge kept, either over less than 0.2 eV or, if that minimum is no hop away, by a way no higher than its lowest hop. The film wasn't annealed about it. The two added O stay bonded: as a molecule at 0, a superoxide at −1 and a peroxide at −2. Unlike other even forms, the molecule was relaxed with spin, as a triplet, and has to keep at least 1.4 of its spin of 2 on its own atoms. Two separate added O may lie lower, and so may the charge −4, as two oxide ions. The first starts lay within about 3.5 Å of the chosen O, and were followed wherever they relaxed to. No dispersion correction was added, which would lower a molecule's energy in the film. Its turning and rattling are treated as harmonic vibrations, which is crude in a wide void. A formation energy has the Fermi level at the same method's conduction edge, counts O from ½O₂ at rest, and has Kumagai and Oba's correction for a charge's images. A level (q/q′) is the Fermi level at which those charges' lowest forms tie. Unless they say otherwise, levels are counted from the same method's conduction edge in the perfect cell, with its atoms at rest, so a positive one is in the band. The valence edge is that cell's highest filled level, and a level under it means that the holes would rather be in the band. Two charges' forms may lie at different places, and what is calculated from both then includes the energy of that move. The edges are from a 2×2×2 mesh through Γ. Electrons that spread over more than a quarter of the atoms are the band's, and give no value. Atoms' charges and spins, lengths and harmonic wavenumbers are r²SCAN's, the last with all but the defect's own atoms held. A free energy adds the ideal gases, those atoms' modes and an O₂'s spin states, less the chosen O's three modes for each O of the film that those atoms include or replace, and no other change in the film's vibrations or edges. To see whether the glass itself had relaxed, each of r²SCAN's forms was undone and relaxed, which can miss a gain. A form one hop away wasn't, and may include one. It's the end of a hop that was recorded, and others may end lower. In, Ga and Zn count as bonded to O, F or N within 2.65, 2.35 and 2.5 Å, and to Cl within 0.35 more. Two anions are bonded within 2.1 Å, or 2.3 with Cl. A metal's count of O leaves out an added O₂. Its bond to O is broken or made if it passes that length by 0.15 Å on both sides. Coordinates are in Å from the middle of the defect's anions, or from the O that has most of a lone hole, as are a form's distances to the chosen site and to other forms. The film's change leaves out any atom that is added or taken out, with its bonds.", "film's_making": "The film is modelled by 8 cubic, periodic and stoichiometric cells of 168 atoms, with no surface and no hydrogen of their own. A learned potential cooled each from a melt, at 10 K/ps from 1,900 to 700 K, in a swollen box that it then released, which left it less dense, with wider voids. r²SCAN relaxed the cells to zero pressure, though a cube keeps a shear stress of about 1 GPa, and aged them: it put a vacancy (neutral, and +2) or a proton at each O, or a hydride beside each metal atom, relaxed, undid that and relaxed again, and kept any form that was over 0.04 eV lower with no O–O or metal–metal bond. A wider search can still find lower ones. A sputtered or ALD film isn't made so, and its structure may differ.", "known_errors": "At 30 sites of ten such defects in three compositions, r²SCAN's search was repeated with up to twice the starts and other random shakes. Of their 55 forms, 51 kept their energy within 0.05 eV. The other four differed by 0.3 to 0.5 eV (20 to 35% of r²SCAN's mean gap), two each way, so a search can miss a lower form. In cells four times as large, relaxed again in r²SCAN at the lower cutoff and with no new search, 55 formation energies moved by 0.13 eV, and 39 levels by 0.12 (root mean squares; both about 9% of that gap). Those of charged added O, of two holes and of two trapped electrons moved by up to 0.5. At the same structures, 16 r²SCAN levels differed in VASP by 0.04 eV, and 47 formation energies by 0.08 (root mean squares; 3 and 6% of that gap). From each method's conduction edge, 27 two-electron levels of added O, and of N, F or Cl in an O's place, lay on average 0.60 eV higher in r²SCAN than in the RPA with G₀W₀'s edge, and 0.42 higher in HSE06 (20 and 14% of G₀W₀'s gap). DD-PBE0's and HISS's differed from the RPA's by 2 and 4% of it (root mean squares).", "lab_check": "No energy or level of this defect in an amorphous film was compared with a measurement, so those and their trends with composition are unchecked. We found no sound measured energy of a peroxide of In, Ga or Zn. In crystals, the enthalpies of making Li₂O₂, SrO₂ and BaO₂ from their metals' oxides and O₂ were compared with measured ones, at 298 K and with r²SCAN's harmonic modes. HSE06's were too high by 0.29 eV for each added O (a root mean square; 49% of their size), which misses our bar of 0.2 eV, DD-PBE0's by 49%, HISS's by 41% and r²SCAN's by 27%. HSE06's changes between metals were off by 17% of the measured changes, within our bar of 50%. HSE06's gap of amorphous InGaZnO₄ is 21% under measured ones, and DD-PBE0's and HISS's are 8 to 9% over.", "cell": {"atoms": "In24 Ga24 Zn24 O96", "side_Å": 13.16, "film's_density_g/cm³": 5.53}, "site": "cell 4, site 140, an O that was chosen beside its cell's widest void", "cell's_gap_eV": {"r²SCAN": 1.46, "HSE06": 2.6, "DD-PBE0": 3.71, "HISS": 3.5, "HSE06, relaxed": 2.68}, "calculated_static_permittivity_in_the_correction": 11.0, "charges": [{"charge": "0", "starting_structures": "28", "it_is": "a triplet O₂ molecule", "bonds": ["O–O at 1.212 Å"], "its_anions": [{"atom": "O", "its_metals_(and_how_many_O_each_has)": "none", "Bader_charge_e": -0.09, "spin": 0.88}, {"atom": "O", "its_metals_(and_how_many_O_each_has)": "none", "Bader_charge_e": -0.01, "spin": 0.96}], "from_the_chosen_site_Å": 5.36, "film's_change": {"furthest_move": "O by 1.16 Å", "move_over_0.5_Å": "1 O and 1 Ga", "bonds_broken": "1 Zn–O", "bonds_made": "1 Ga–O"}, "atoms_within_3.5_Å_xyz": "O 0.08 0.42 -0.43; O -0.08 -0.42 0.43; O -0.82 -1.24 -2.45; O 2.84 -0.17 0.93; In 2.77 0.75 -0.91; In -0.01 2.94 0.74; Zn -2.32 0.81 1.89; O -1.99 2.26 0.79; O 0.54 1.88 2.42; O 2.36 -1.03 -1.95; O -0.65 -3.18 -0.14; O -3.13 -0.61 0.93; In 1.94 0.35 2.77; O 2.26 2.66 -0.08", "its_own_atoms'_wavenumbers_cm⁻¹": [1529, 160, 154, 138, 110, 86], "formation_energy_eV": {"r²SCAN": 0.08, "HSE06": 0.5, "DD-PBE0": 0.49, "HISS": 0.46, "HSE06, relaxed": 0.49}, "to_add_for_a_free_energy_eV": {"against": "0.2 bar of O₂", "100 °C": 0.6}}, {"charge": "−1", "starting_structures": "14", "it_is": "a superoxide ion", "bonds": ["O–O at 1.324 Å"], "its_anions": [{"atom": "O", "its_metals_(and_how_many_O_each_has)": "In at 2.32 Å (5 O), In at 2.36 Å (5 O)", "Bader_charge_e": -0.45, "spin": 0.41}, {"atom": "O", "its_metals_(and_how_many_O_each_has)": "Zn at 2.22 Å (3 O)", "Bader_charge_e": -0.33, "spin": 0.53}], "from_the_chosen_site_Å": 5.18, "film's_change": {"furthest_move": "O by 1.28 Å", "move_over_0.5_Å": "1 O and 1 Ga", "bonds_broken": "1 Zn–O", "bonds_made": "1 Ga–O"}, "atoms_within_3.5_Å_xyz": "O 0.26 0.45 -0.41; O -0.26 -0.45 0.41; Zn -1.99 0.36 1.53; In -0.02 2.58 0.47; In 2.51 0.37 -1.11; O 0.59 1.64 2.24; O -2.03 2.05 0.68; O 2.89 -0.49 0.74; In 1.91 0.04 2.53; O -0.86 -1.54 -2.69; O 2.24 2.38 -0.33; O -3.14 -0.93 0.67; O 2.30 -1.41 -2.20", "its_own_atoms'_wavenumbers_cm⁻¹": [1180, 408, 251, 232, 186, 128], "highest_filled_Kohn–Sham_level,_where_it's_over_the_valence_edge_and_lies_at_the_defect,_from_the_conduction_edge_eV": {"r²SCAN": -1.0, "HSE06": -2.22, "DD-PBE0": -3.36, "HISS": -3.25, "HSE06, relaxed": -2.1}, "formation_energy_eV": {"r²SCAN": -0.78, "HSE06": -0.59, "DD-PBE0": -1.08, "HISS": -1.13, "HSE06, relaxed": -0.64}, "of_which_the_images'_correction_in_r²SCAN_eV": 0.1, "to_add_for_a_free_energy_eV": {"against": "0.2 bar of O₂", "100 °C": 0.69}}, {"charge": "−2", "starting_structures": "49", "it_is": "a peroxide ion", "bonds": ["O–O at 1.482 Å"], "its_anions": [{"atom": "O", "its_metals_(and_how_many_O_each_has)": "In at 2.19 Å (5 O), In at 2.21 Å (5 O)", "Bader_charge_e": -0.74}, {"atom": "O", "its_metals_(and_how_many_O_each_has)": "Zn at 1.99 Å (3 O), Zn at 2.15 Å (3 O)", "Bader_charge_e": -0.67}], "from_the_chosen_site_Å": 4.7, "film's_change": {"furthest_move": "O by 1.16 Å", "move_over_0.5_Å": "2 O, 1 Zn and 1 Ga", "bonds_broken": "1 In–O and 2 Zn–O", "bonds_made": "1 In–O, 1 Ga–O and 2 Zn–O"}, "its_own_atoms'_wavenumbers_cm⁻¹": [875, 451, 397, 306, 278, 189], "highest_filled_Kohn–Sham_level,_where_it's_over_the_valence_edge_and_lies_at_the_defect,_from_the_conduction_edge_eV": {"r²SCAN": -0.63, "HSE06": -1.77, "DD-PBE0": -2.9, "HISS": -2.74, "HSE06, relaxed": -1.69}, "formation_energy_eV": {"r²SCAN": -1.01, "HSE06": -0.94, "DD-PBE0": -1.86, "HISS": -1.76, "HSE06, relaxed": -1.02}, "of_which_the_images'_correction_in_r²SCAN_eV": 0.47, "to_add_for_a_free_energy_eV": {"against": "0.2 bar of O₂", "100 °C": 0.75}}], "between_the_charges'_forms_in_r²SCAN_Å": {"0 and −1": 0.4, "0 and −2": 0.7, "−1 and −2": 0.7}, "levels_from_the_conduction_edge_eV": {"(0/−2)": {"r²SCAN": -0.54, "HSE06": -0.72, "DD-PBE0": -1.18, "HISS": -1.11, "HSE06, relaxed": -0.76}, "(0/−1)": {"r²SCAN": -0.85, "HSE06": -1.1, "DD-PBE0": -1.58, "HISS": -1.59, "HSE06, relaxed": -1.12}, "(−1/−2)": {"r²SCAN": -0.23, "HSE06": -0.35, "DD-PBE0": -0.78, "HISS": -0.63, "HSE06, relaxed": -0.39}}, "correlation_energy_U,_the_second_electron's_level_less_the_first's_eV": {"r²SCAN": 0.62, "HSE06": 0.75, "DD-PBE0": 0.8, "HISS": 0.96, "HSE06, relaxed": 0.74}, "stablest_of_these_charges_at_the_conduction_edge,_before_any_hop": {"r²SCAN": "−2", "HSE06": "−2", "DD-PBE0": "−2", "HISS": "−2", "HSE06, relaxed": "−2"}, "those_methods_agree_on_it": true, "notes": ["At charge 0, the film doesn't go back once the defect is undone, but in r²SCAN stays 0.05 eV over where it began.", "At charge −2, the film doesn't go back once the defect is undone, but in r²SCAN stays 0.05 eV over where it began."], "note_on_the_runs": "A run of rough relaxations has up to four, with the time of all and the steps of the longest.", "run_times": ["rough r²SCAN relaxations of a search, in our DFT code, 8 runs (168 to 170 atoms): 70 to 1,316 s each on 8 vCPUs (AMD EPYC, Intel Xeon).", "rough r²SCAN relaxations of a search, in our DFT code, 33 runs (168 to 170 atoms): 92 to 3,069 s each on 4 vCPUs (AMD EPYC, Intel Xeon).", "relaxations with a learned potential, and not DFT, 2 runs (170 atoms): 6 s each on one shared H100.", "r²SCAN relaxation and single point, in our DFT code (170 atoms): 404 s on 16 vCPUs (AMD EPYC).", "single points in HSE06, DD-PBE0, HISS, with the search for lower states, in our DFT code, 3 runs (170 atoms): 40 to 152 s each on one H100.", "HSE06 relaxation and single point, in our DFT code, 3 runs (170 atoms): 24 to 65 s each on one H100.", "r²SCAN force constants by finite differences, in our DFT code, 4 runs (168 to 170 atoms): 164 to 4,278 s each on 8 vCPUs (AMD EPYC, Intel Xeon).", "r²SCAN relaxation and single point, in our DFT code, 5 runs (168 to 170 atoms): 263 to 1,421 s each on 8 vCPUs (AMD EPYC, Intel Xeon).", "the molecule O₂ in each method, in our DFT code (2 atoms): 229 s on 8 vCPUs (AMD EPYC).", "single points in HSE06, DD-PBE0, HISS, with the search for lower states, in our DFT code (168 atoms): 48 s on one H200.", "HSE06 relaxation and single point, in our DFT code (168 atoms): 26 s on one H200.", "single points in r²SCAN, HSE06, DD-PBE0, HISS, with the search for lower states, in our DFT code (168 atoms): 142 s on one H200.", "single points in HSE06, with the search for lower states, in our DFT code (168 atoms): 42 s on one H200."]}